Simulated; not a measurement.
{"formula": "C15H18N2", "space_group": "P-1", "property": "refractive index and optical absorption", "method": {"name": "r²SCAN+rVV10 by independent particles, moved to HSE06's gap, without excitons, local fields, phonons or spin–orbit coupling", "program": "dft", "known_error": "In our tests on three crystals of molecules or rare-gas atoms the refractive index was 6 to 9% too high, partly because their relaxed cells are denser than the measured ones."}, "notes": ["Local fields, which are strong in a molecule or a molecular ion, would lower the index most along its bonds, and can halve the birefringence.", "The onsets rest on HSE06's gap, which is too narrow in such crystals, and leave out excitons, which lower a real edge and so take back much of that error, or reverse it. In our two tests, that gap lay 0.3 and 0.4 eV above the measured edge of absorption.", "Coordinates of k are in the reciprocal axes of the conventional cell.", "The remaining notes are on the crystal's structure and ground state.", "In a crystal of molecules, the gap in r²SCAN+rVV10 was typically 35 to 45% narrower than by G₀W₀ in our tests."], "values": {"refractive_index_at_long_wavelengths": 1.77, "electronic_permittivity": 3.14, "refractive_index_at_589_nm": 1.82, "refractive_index_at_589_nm_by_polarisation": {"at 39° from a": 1.65, "at 52° from c": 1.82, "at 42° from b": 1.98}, "birefringence_at_long_wavelengths": 0.287, "birefringence_at_589_nm": 0.338, "abbe_number": 19, "onset_of_direct_absorption_at_1_per_μm_eV": 4.02, "onset_above_band_gap_eV": 0.06, "onset_of_direct_absorption_at_10_per_μm_eV": 4.17, "direct_absorption_at_589_nm_per_μm": 0, "efficiency_of_an_ideal_solar_cell_0.5_μm_thick_by_direct_absorption_percent": 0.0}, "structure": {"cell": {"a": 7.258, "b": 7.995, "c": 10.759, "alpha": 81.4, "beta": 77.14, "gamma": 86.98}, "sites": [["C", "2i", 0.0125, 0.2333, 0.4699], ["C", "2i", 0.0273, 0.5249, 0.6823], ["C", "2i", 0.0913, 0.3525, 0.3644], ["C", "2i", 0.1772, 0.7506, 0.4752], ["C", "2i", 0.1961, 0.9301, 0.1273], ["C", "2i", 0.2203, 0.52, 0.6219], ["C", "2i", 0.2209, 0.2277, 0.0084], ["C", "2i", 0.2357, 0.0541, 0.0059], ["C", "2i", 0.2485, 0.5301, 0.9073], ["C", "2i", 0.2578, 0.3449, 0.8965], ["C", "2i", 0.2987, 0.3499, 0.3066], ["C", "2i", 0.2897, 0.9984, 0.8863], ["C", "2i", 0.3061, 0.2853, 0.7765], ["C", "2i", 0.3242, 0.11, 0.7717], ["C", "2i", 0.3803, 0.0401, 0.6467], ["H", "2i", 0.0285, 0.5722, 0.2385], ["H", "2i", 0.098, 0.134, 0.5105], ["H", "2i", 0.1063, 0.5844, 0.9102], ["H", "2i", 0.0923, 0.8383, 0.1224], ["H", "2i", 0.1386, 0.9938, 0.211], ["H", "2i", 0.1808, 0.2746, 0.1005], ["H", "2i", 0.2412, 0.8371, 0.3906], ["H", "2i", 0.2893, 0.5515, 0.9954], ["H", "2i", 0.3025, 0.8635, 0.8817], ["H", "2i", 0.3393, 0.4623, 0.2364], ["H", "2i", 0.2912, 0.9343, 0.6459], ["H", "2i", 0.3724, 0.1358, 0.5647], ["H", "2i", 0.3251, 0.8603, 0.1425], ["H", "2i", 0.3403, 0.2385, 0.2579], ["H", "2i", 0.3419, 0.6013, 0.8252], ["H", "2i", 0.3811, 0.3452, 0.3807], ["H", "2i", 0.471, 0.3897, 0.5964], ["H", "2i", 0.4743, 1.0092, 0.3684], ["N", "2i", 0.2935, 0.6319, 0.5182], ["N", "2i", 0.3438, 0.3999, 0.6611]], "relaxed_in": "r²SCAN+rVV10", "starting_structure": "a measured one from the Crystallography Open Database"}, "ground_state": {"method": "r²SCAN+rVV10", "program": "dft", "energy_above_hull_meV_per_atom": 115, "magnetic_order": "none"}, "notes_on_the_results": {"notes": ["Every transition is moved up by 0.76 eV, which makes the least direct gap 4.02 eV, as in HSE06. The band gap in HSE06 is 3.97 eV, and without phonons nothing is absorbed between the two.", "The transition across r²SCAN+rVV10's least direct gap, at a point near k = (−0.17, 0.42, 0.06), is weak: its Kane energy 2|p|²/m is 0.08 eV, as a mean over polarisations. The first transition at that point whose mean Kane energy is 1 eV or more lies 0.81 eV higher.", "Some polarisation reaches 1 per μm at 4.02 eV, and at 4.30 eV all of them do, a spread of 0.28 eV. The first polarisation lies at 35° from b and the last at 19° from a, 84° apart.", "Up to 11 eV, the mean ε₂, smoothed by 0.1 eV, has peaks of 3.2 at 4.8 eV and 4.0 at 6.1 eV.", "The remaining notes are on the crystal's structure and ground state.", "Its volume ends 7% smaller than in the measured structure from which it began. The calculation leaves out thermal and zero-point expansion."]}, "run_times": {"this_property": ["HSE06 single point with band energies (70 atoms, 12 k-points, bands at 9 k-points): 36 s on 32 vCPUs (Intel Xeon).", "r²SCAN+rVV10 single point with independent-particle optics (70 atoms, 32 k-points, 8-point k-mesh for the optics, 244 bands, k·p interpolation between the k-points): 43 s on 16 vCPUs (Intel Xeon).", "r²SCAN+rVV10 single point with independent-particle optics (70 atoms, 32 k-points, 1 k-point for the optics, 94 empty bands): 55 s on 16 vCPUs (Intel Xeon).", "Together these used 45 vCPU-minutes."]}}